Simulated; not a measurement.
{"material": "amorphous SiO₂/largely crystalline HfO₂ with an oxide layer of 75% Y and 25% P", "family": "dipole layers between amorphous silica and largely crystalline hafnia", "design": {"dopant": "P", "codopant": "Y", "share": 75}, "added_cations_1e14_per_cm2": {"P": 1.81, "Y": 5.44}, "method": "Learned potentials made this structure. NEP89 quenched the two films, and PET-MAD relaxed them, and then, with every mass set to 25 u, melted the middle of the stack at 5000 K, held it at 3200 K for 4.5 ps, cooled it to 1400 K in 9 ps and then to 100 K, and relaxed it. r²SCAN at 500 eV (PAW, Γ point, dipole correction) then relaxed it for up to 12 steps, towards 0.12 eV/Å. Atoms tagged 0 stayed where the potentials put them, and those tagged 2 moved as one body. The undoped stacks' and crystalline oxides' values were calculated beforehand in the DFT code, with the same PAW files. A threshold shift is the vacuum step of a blank, which is the same stack with a layer of HfO₂, less this stack's. In trials with P alone, no chain of bonds joined the silica to the hafnia in 3 of 16 cells. The shift of such a cell is that of two separate faces with the oxide between them, and not of a bonded gate stack.", "check_against_measurements": "This method missed its check: for six elements, differences between mean shifts were 0.32 V off, where 0.25 was allowed and predicting no change gives 0.44. That supports a large change's direction, and not its size. The other quantities are unchecked. No measured shift was compared for P. Measured with Y alone, in other stacks: −0.14 V for 0.1 nm of its oxide, and −0.22 V for 0.7 nm (Zheng et al., IEEE Transactions on Electron Devices, 2022).", "limits": "There is no silicon channel, gate metal or fixed charge, and the layer was put at the interface by hand. The potentials have no explicit long-range electrostatics. PET-MAD's energies favour large dipoles more than r²SCAN's do, so it probably exaggerates differences between layers. The slab's free faces can set its gap. The melt's height is fixed by an assumed volume for each oxide, which the added thickness mostly repeats.", "note": "This is one small glass. Its step scatters from glass to glass by 0.6 to 1.2 V, depending on the layer, so only the mean of many is a prediction. A state's shares are as the DFT code divides it among the atoms, and another division would give other shares.", "zero_of_the_shifts": "The blank only adds HfO₂ to HfO₂, which should shift nothing, yet its vacuum step lies 0.26 ± 0.05 V from that of the stack with no layer, for an unknown cause. So the zero of these shifts is unsure by about that much, and those from the blank were mostly more negative than the measured ones.", "threshold_shift_of_all_cells_V": {"mean": -0.339, "standard_error": 0.076, "cells": 128, "mean_from_the_stack_with_no_layer": -0.074}, "r2SCAN": {"vacuum_step_hafnia_less_silica_eV": -0.229, "slab_gap_eV": 4.098, "highest_filled_state_shares": {"O": 0.95, "Si": 0.0, "Hf": 0.05, "Y": 0.0, "P": 0.0}, "lowest_empty_state_shares": {"O": 0.6, "Si": 0.07, "Hf": 0.22, "Y": 0.09, "P": 0.01}, "threshold_shift_V": -1.394, "largest_force_left_eV_per_angstrom": 0.098, "dopants": {"P": {"effective_coordination_number": 3.88, "oxygen_bond_angstrom": 1.539, "share_of_its_oxygens_on_Si": 0.12, "share_of_its_oxygens_on_Hf": 0.5}, "Y": {"effective_coordination_number": 4.77, "oxygen_bond_angstrom": 2.221, "share_of_its_oxygens_on_Si": 0.57, "share_of_its_oxygens_on_Hf": 0.38}}, "Si_O_Si_bridges": 40, "oxygens_on_one_Si": 16, "O_O_bonds": 0}, "structure_from_the_learned_potentials": {"cell_angstrom": [10.5, 10.5, 29.0], "elements": "O Si O Si O O O Si Si Si Si O O O O O O O Si O O O O O O O O Si Si O O O Si Si Si Si O O O O O Si O Si Si O O Si O O O Si Si Si O O Si O O O O O O O O O O Si Si O O Si O O O O Hf O Hf O Hf O O O O O O O Hf O O O O Hf O Hf Hf Hf Hf Hf O O O O O O O O Hf Hf O O O O O O O O Hf Hf O O Hf O Hf O O Hf O Hf O Hf O O Hf O Hf O Hf Hf O Hf O O Y O Y O O O O O O Y O O P Y O O O O Y P Y O", "tags": "1110001101110111100011001101110100101100111100011110000000010000010000011221121111111212211212212211222212111121112221121222222221121121221211221111111111111111111111", "positions_angstrom": [[8.558, 8.717, 15.306], [1.007, 1.213, 15.838], [6.532, 2.667, 9.517], [8.991, 2.382, 6.134], [5.299, 9.043, 7.034], [9.316, 6.219, 5.048], [1.774, 1.835, 12.49], [5.366, 3.902, 16.278], [4.609, 7.704, 7.617], [0.428, 4.684, 10.168], [3.235, 2.32, 12.01], [1.439, 0.644, 10.254], [9.418, 9.768, 7.396], [3.77, 4.329, 16.075], [3.081, 6.989, 13.175], [0.669, 6.004, 11.099], [4.349, 5.087, 9.396], [3.86, 3.095, 7.922], [1.38, 1.75, 6.493], [6.755, 5.609, 5.041], [0.184, 3.184, 10.837], [4.932, 7.66, 9.179], [10.026, 8.776, 5.047], [5.055, 3.831, 5.782], [4.985, 6.593, 11.391], [8.503, 0.915, 9.869], [8.08, 2.36, 7.488], [5.397, 6.258, 9.853], [0.887, 7.658, 10.892], [4.564, 1.529, 12.448], [10.437, 7.407, 7.246], [7.224, 1.654, 12.093], [5.292, 5.45, 5.714], [2.692, 6.386, 6.065], [2.71, 1.087, 9.243], [8.342, 5.941, 8.674], [5.525, 2.476, 15.597], [6.925, 5.727, 9.604], [0.071, 2.704, 6.407], [8.96, 0.892, 5.43], [1.801, 4.381, 9.357], [0.677, 1.677, 11.289], [9.564, 5.152, 9.395], [8.381, 0.709, 11.48], [9.948, 10.167, 5.898], [8.339, 5.241, 7.233], [8.464, 3.611, 5.215], [7.445, 1.603, 8.781], [8.028, 9.8, 12.229], [9.927, 0.942, 12.038], [3.494, 3.85, 12.442], [4.161, 2.634, 6.4], [5.199, 0.071, 7.548], [8.218, 5.172, 5.614], [0.951, 0.298, 5.895], [2.693, 2.35, 5.728], [10.4, 7.28, 5.615], [2.547, 5.174, 7.159], [3.906, 0.121, 8.527], [0.017, 8.296, 9.613], [8.208, 7.57, 8.515], [5.4, 6.366, 7.081], [3.919, 6.022, 5.031], [6.625, 0.3, 8.256], [1.715, 1.569, 8.057], [3.391, 2.166, 10.327], [4.995, 1.237, 6.422], [9.597, 8.398, 8.246], [3.162, 4.442, 8.486], [3.12, 7.67, 6.959], [1.366, 6.71, 5.214], [3.726, 7.59, 11.807], [6.027, 1.011, 18.434], [1.918, 9.683, 23.964], [1.92, 6.185, 23.969], [0.257, 9.623, 20.311], [4.835, 4.475, 19.649], [1.917, 2.682, 23.965], [0.666, 0.848, 19.406], [2.397, 7.55, 17.592], [7.691, 2.197, 18.151], [6.349, 4.992, 15.435], [2.25, 0.483, 15.153], [5.633, 6.194, 20.274], [8.038, 7.338, 19.678], [4.324, 4.435, 21.955], [5.534, 9.661, 20.265], [9.573, 4.441, 21.954], [3.069, 7.934, 23.54], [1.154, 5.56, 15.467], [8.27, 3.584, 19.453], [9.577, 7.933, 21.956], [4.099, 9.458, 17.395], [3.066, 0.933, 23.537], [6.844, 0.936, 22.152], [9.953, 4.276, 15.994], [0.483, 9.683, 22.435], [5.734, 6.185, 22.439], [6.215, 7.988, 19.407], [0.647, 7.278, 16.491], [9.57, 0.94, 21.952], [1.598, 4.435, 22.15], [9.61, 9.687, 23.903], [9.608, 2.687, 23.905], [10.106, 8.517, 17.84], [9.611, 6.185, 23.911], [3.992, 7.561, 15.696], [4.903, 7.153, 17.978], [4.478, 0.878, 19.769], [10.036, 4.292, 19.728], [6.848, 4.436, 22.149], [7.15, 8.712, 17.662], [0.513, 2.658, 20.266], [8.54, 3.166, 16.702], [4.32, 0.934, 21.955], [7.171, 6.184, 23.968], [4.361, 9.686, 23.913], [0.975, 8.441, 15.02], [5.207, 0.72, 16.541], [8.315, 0.935, 23.537], [2.573, 0.535, 19.628], [4.361, 6.182, 23.908], [8.32, 7.934, 23.539], [1.603, 7.934, 22.149], [3.066, 4.432, 23.539], [7.167, 2.687, 23.966], [6.851, 7.933, 22.151], [5.73, 2.686, 22.439], [7.169, 9.683, 23.966], [2.402, 3.293, 17.393], [1.171, 1.417, 17.486], [5.731, 9.684, 22.44], [3.797, 1.905, 17.655], [9.143, 0.802, 18.482], [0.481, 2.685, 22.436], [0.23, 6.173, 20.184], [8.318, 4.435, 23.538], [1.595, 0.934, 22.148], [8.685, 9.966, 16.895], [0.483, 6.186, 22.439], [5.317, 2.676, 20.317], [9.858, 7.904, 19.8], [4.326, 7.94, 21.958], [4.357, 2.684, 23.907], [5.91, 10.392, 12.938], [9.336, 6.158, 16.58], [5.818, 3.18, 11.389], [6.54, 4.458, 12.944], [10.102, 0.445, 15.526], [8.649, 4.468, 14.337], [7.38, 6.614, 13.99], [5.059, 10.118, 14.845], [7.286, 0.722, 16.393], [7.394, 7.118, 16.171], [2.533, 7.747, 10.684], [4.269, 9.046, 12.313], [7.287, 5.105, 14.065], [3.075, 9.112, 14.356], [1.058, 2.873, 15.521], [5.826, 4.063, 17.836], [0.444, 4.17, 17.892], [0.478, 8.447, 12.211], [2.84, 5.139, 14.177], [3.836, 7.954, 17.18], [9.854, 9.441, 13.702], [3.048, 4.356, 18.922]]}, "structure_after_r2SCAN": {"cell_angstrom": [10.5, 10.5, 29.0], "elements": "O Si O Si O O O Si Si Si Si O O O O O O O Si O O O O O O O O Si Si O O O Si Si Si Si O O O O O Si O Si Si O O Si O O O Si Si Si O O Si O O O O O O O O O O Si Si O O Si O O O O Hf O Hf O Hf O O O O O O O Hf O O O O Hf O Hf Hf Hf Hf Hf O O O O O O O O Hf Hf O O O O O O O O Hf Hf O O Hf O Hf O O Hf O Hf O Hf O O Hf O Hf O Hf Hf O Hf O O Y O Y O O O O O O Y O O P Y O O O O Y P Y O", "tags": "1110001101110111100011001101110100101100111100011110000000010000010000011221121111111212211212212211222212111121112221121222222221121121221211221111111111111111111111", "positions_angstrom": [[8.865, 8.426, 15.302], [1.204, 0.992, 15.72], [6.561, 2.641, 9.524], [8.991, 2.382, 6.134], [5.299, 9.043, 7.034], [9.316, 6.219, 5.048], [1.835, 1.95, 12.462], [5.65, 3.63, 16.149], [4.609, 7.704, 7.617], [0.426, 4.687, 10.156], [3.331, 2.309, 11.994], [1.48, 0.664, 10.266], [9.418, 9.768, 7.396], [4.059, 4.07, 16.012], [3.052, 6.937, 13.015], [0.653, 6.018, 11.063], [4.356, 5.098, 9.347], [3.86, 3.095, 7.922], [1.38, 1.75, 6.493], [6.755, 5.609, 5.041], [0.176, 3.196, 10.823], [4.98, 7.655, 9.17], [10.026, 8.776, 5.047], [5.055, 3.831, 5.782], [5.013, 6.534, 11.355], [8.561, 0.884, 9.83], [8.08, 2.36, 7.488], [5.425, 6.227, 9.82], [0.942, 7.642, 10.819], [4.608, 1.419, 12.379], [10.437, 7.407, 7.246], [7.293, 1.546, 12.051], [5.292, 5.45, 5.714], [2.692, 6.386, 6.065], [2.727, 1.107, 9.245], [8.342, 5.941, 8.674], [5.8, 2.227, 15.416], [6.943, 5.7, 9.579], [0.071, 2.704, 6.407], [8.96, 0.892, 5.43], [1.808, 4.378, 9.36], [0.73, 1.717, 11.292], [9.566, 5.145, 9.374], [8.487, 0.646, 11.447], [9.948, 10.167, 5.898], [8.339, 5.241, 7.233], [8.464, 3.611, 5.215], [7.473, 1.586, 8.784], [8.16, 9.707, 12.137], [9.999, 0.95, 12.027], [3.734, 3.804, 12.451], [4.161, 2.634, 6.4], [5.199, 0.071, 7.548], [8.218, 5.172, 5.614], [0.951, 0.298, 5.895], [2.693, 2.35, 5.728], [10.4, 7.28, 5.615], [2.547, 5.174, 7.159], [3.906, 0.121, 8.527], [0.025, 8.306, 9.593], [8.208, 7.57, 8.515], [5.4, 6.366, 7.081], [3.919, 6.022, 5.031], [6.625, 0.3, 8.256], [1.715, 1.569, 8.057], [3.427, 2.189, 10.303], [4.995, 1.237, 6.422], [9.597, 8.398, 8.246], [3.162, 4.442, 8.486], [3.12, 7.67, 6.959], [1.366, 6.71, 5.214], [3.72, 7.529, 11.671], [6.283, 0.717, 18.276], [2.251, 9.393, 23.823], [2.252, 5.895, 23.827], [0.581, 9.334, 20.181], [5.133, 4.163, 19.548], [2.25, 2.393, 23.823], [0.938, 0.567, 19.278], [2.654, 7.212, 17.451], [7.919, 1.997, 18.032], [6.608, 4.758, 15.322], [2.403, 0.304, 14.927], [5.928, 5.899, 20.11], [8.308, 7.119, 19.506], [4.656, 4.145, 21.814], [5.812, 9.379, 20.12], [9.906, 4.151, 21.812], [3.402, 7.644, 23.399], [1.42, 5.353, 15.369], [8.558, 3.36, 19.319], [9.91, 7.643, 21.814], [4.286, 9.114, 17.038], [3.399, 0.644, 23.396], [7.177, 0.646, 22.01], [10.237, 4.031, 15.903], [0.816, 9.393, 22.294], [6.067, 5.895, 22.298], [6.46, 7.704, 19.277], [0.857, 7.07, 16.379], [9.903, 0.65, 21.811], [1.931, 4.145, 22.009], [9.942, 9.397, 23.762], [9.94, 2.398, 23.763], [10.38, 8.305, 17.753], [9.944, 5.895, 23.769], [4.138, 7.129, 15.47], [5.2, 6.875, 17.741], [4.778, 0.6, 19.642], [10.34, 4.012, 19.603], [7.181, 4.146, 22.008], [7.364, 8.506, 17.567], [0.815, 2.374, 20.133], [8.813, 2.91, 16.574], [4.652, 0.645, 21.813], [7.503, 5.895, 23.826], [4.693, 9.396, 23.771], [1.18, 8.251, 14.932], [5.493, 0.466, 16.36], [8.648, 0.646, 23.395], [2.866, 0.311, 19.48], [4.693, 5.892, 23.767], [8.652, 7.644, 23.398], [1.936, 7.644, 22.007], [3.399, 4.143, 23.397], [7.5, 2.397, 23.824], [7.183, 7.644, 22.009], [6.063, 2.396, 22.297], [7.502, 9.394, 23.824], [2.692, 2.999, 17.274], [1.435, 1.126, 17.357], [6.064, 9.394, 22.298], [4.076, 1.6, 17.449], [9.387, 0.592, 18.387], [0.814, 2.395, 22.294], [0.527, 5.897, 20.036], [8.65, 4.146, 23.397], [1.928, 0.644, 22.007], [8.914, 9.735, 16.855], [0.816, 5.896, 22.298], [5.686, 2.377, 20.172], [10.147, 7.626, 19.695], [4.658, 7.65, 21.816], [4.69, 2.394, 23.766], [5.977, 10.247, 12.726], [9.613, 5.895, 16.558], [5.914, 3.11, 11.431], [6.858, 4.399, 12.8], [10.29, 0.236, 15.448], [8.928, 4.296, 14.241], [7.66, 6.456, 13.981], [5.288, 9.875, 14.655], [7.544, 0.474, 16.246], [7.682, 6.847, 16.17], [2.571, 7.651, 10.498], [4.271, 8.979, 12.152], [7.578, 4.948, 13.986], [3.245, 8.942, 14.276], [1.27, 2.637, 15.437], [6.14, 3.72, 17.709], [0.741, 3.895, 17.776], [0.666, 8.483, 12.13], [3.208, 5.184, 14.214], [4.068, 7.596, 16.956], [9.992, 9.295, 13.671], [3.356, 4.0, 18.832]]}, "run_times": ["melt and quench of 2 cells with the learned potential PET-MAD, 64 runs (166 atoms): 2,109 to 5,119 s each on 4 vCPUs (AMD EPYC, Intel Xeon).", "r²SCAN relaxation, 128 runs (166 atoms): 110 to 1,414 s each on 16 vCPUs (AMD EPYC, Intel Xeon).", "HSE06 single point, 4 runs (166 atoms): 738 to 1,141 s each on 16 vCPUs (Intel Xeon)."]}